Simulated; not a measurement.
{"formula": "ZnPdScO4", "space_group": "C2/c", "property": "phonon spectrum", "method": {"name": "harmonic phonons by finite displacements in r²SCAN", "program": "The DFT code for the forces and phonopy 4.13 for the interpolation, with our own scripts for the force constants and sums", "known_error": "In our tests of r²SCAN on magnetic insulators, mostly with a U, the highest optical frequency at Γ, without any longitudinal shift, was typically 1% from the measured one and at worst 35% (17 crystals), and the entropy, which lacks the spins' part, up to 22% too low (4)."}, "notes": ["The force constants are from frozen waves at 6 distinct wavevectors, on a superlattice that is at least 12 Å across.", "Its magnetic state has less symmetry than its space group, as has any distortion that comes with it, which can split modes, and where it makes two kinds of one named point, the softer is listed.", "The LO–TO splitting is from Born charges and ε∞ found by perturbation theory with PBEsol+U, on the crystal as relaxed in PBEsol+U, with a U of 3.5 eV on Pd, so the longitudinal modes and the highest frequency are less sure than the rest.", "The optical frequencies at Γ are without the shift of the longitudinal modes.", "The sums over the modes are given whether or not the crystal survives to each temperature, and leave out anharmonicity, thermal expansion and the spins' part.", "An instability between the calculated wavevectors could be missed, as could a weak one to a uniform strain.", "The Debye temperature is that of a Debye spectrum with the same mean frequency, and can lie far from the usual one, which rests on the sound waves.", "The dispersion's lines are in the reciprocal axes of the conventional cell, and run from Γ up to the wave that doubles the primitive cell. A point with * is interpolated, which is least sure for the lowest branches, and can make a real mode imaginary. At ζ = 0 the longitudinal modes have their shift for that direction.", "Wavevectors q are in the reciprocal axes of the conventional cell. After ≡ comes the shortest equivalent one.", "The remaining notes are on the crystal's structure and ground state.", "r²SCAN can choose the wrong magnetic order, or give one to a crystal that really has none."], "caution": "The crystal's structure or ground state is in some doubt; see the notes after the results.", "structure": {"cell": {"a": 8.584, "b": 8.464, "c": 6.197, "beta": 133.33}, "sites": [["Zn", "4e", 0, 0.3649, 0.25], ["Pd", "4a", 0, 0, 0], ["Sc", "4c", 0.25, 0.25, 0], ["O", "8f", 0.0088, 0.2414, 0.5293], ["O", "8f", 0.2434, 0.0029, 0.0103]], "relaxed_in": "r²SCAN", "starting_structure": "a calculated one from the Alexandria database"}, "values": {"has_imaginary_modes": false, "highest_frequency_cm-1": 636, "optical_frequencies_at_gamma_cm-1": [118, 125, 138, 153, 155, 161, 162, 166, 178, 204, 212, 261, 277, 291, 299, 320, 321, 337, 366, 374, 376, 380, 387, 423, 429, 431, 448, 456, 456, 466, 478, 534, 542, 543, 554, 557, 562, 604, 619], "highest_longitudinal_frequency_at_gamma_cm-1": 625, "frequencies_at_zone_boundary_cm-1": {"q = (1/2, 1/2, 1/2)": [78, 88, 107, 111, 111, 138, 147, 161, 177, 181, 187, 194, 197, 210, 233, 255, 276, 294, 305, 341, 348, 367, 379, 381, 396, 397, 421, 429, 435, 461, 468, 488, 499, 504, 519, 527, 538, 551, 552, 580, 596, 633], "q = (1/2, 1/2, 0)": [82, 88, 104, 114, 124, 131, 142, 154, 170, 172, 181, 225, 229, 246, 253, 265, 277, 297, 304, 329, 332, 337, 378, 387, 395, 414, 427, 432, 445, 451, 458, 477, 489, 514, 516, 522, 548, 549, 574, 581, 587, 633], "q = (0, 0, 1/2)": [88, 90, 103, 105, 146, 150, 158, 158, 174, 177, 195, 196, 233, 233, 252, 253, 287, 287, 303, 306, 354, 358, 372, 374, 400, 400, 434, 435, 448, 449, 478, 479, 488, 489, 520, 521, 554, 554, 571, 571, 595, 597], "q = (1, 0, 0) ≡ (0, 1, 0)": [93, 107, 117, 125, 134, 142, 152, 156, 175, 178, 195, 195, 211, 214, 221, 235, 278, 310, 326, 332, 346, 362, 375, 391, 399, 403, 421, 430, 444, 464, 470, 496, 511, 516, 525, 526, 534, 542, 554, 581, 584, 619], "q = (1, 0, 1/2)": [104, 106, 117, 119, 142, 145, 158, 158, 181, 182, 194, 195, 226, 226, 250, 250, 284, 285, 294, 298, 337, 343, 394, 394, 412, 412, 432, 433, 444, 444, 484, 485, 511, 512, 519, 519, 533, 534, 571, 571, 600, 602]}, "dispersion_cm-1": {"(ζ, 0, 0)": {"ζ = 0": [0, 0, 0, 119, 125, 138, 153, 155, 161, 164, 166, 177, 204, 212, 276, 277, 291, 299, 321, 337, 342, 366, 374, 376, 380, 414, 429, 431, 431, 455, 456, 466, 479, 495, 534, 543, 549, 554, 561, 585, 604, 619], "ζ = 1/2*": [79, 86, 108, 127, 135, 139, 146, 153, 162, 172, 174, 210, 236, 245, 258, 265, 282, 285, 309, 329, 335, 338, 381, 387, 396, 409, 426, 429, 447, 450, 469, 488, 489, 513, 526, 527, 534, 541, 569, 575, 602, 616], "ζ = 1": [93, 107, 117, 125, 134, 142, 152, 156, 175, 178, 195, 195, 211, 214, 221, 235, 278, 310, 326, 332, 346, 362, 375, 391, 399, 403, 421, 430, 444, 464, 470, 496, 511, 516, 525, 526, 534, 542, 554, 581, 584, 619]}, "(0, ζ, 0)": {"ζ = 0": [0, 0, 0, 118, 126, 138, 153, 158, 161, 162, 166, 177, 205, 225, 261, 281, 291, 299, 320, 321, 341, 366, 374, 380, 387, 392, 423, 429, 438, 448, 456, 463, 466, 517, 534, 542, 543, 557, 561, 603, 619, 625], "ζ = 1/2*": [59, 70, 118, 123, 133, 134, 146, 147, 151, 168, 170, 184, 196, 223, 245, 270, 286, 304, 323, 330, 342, 370, 378, 382, 387, 398, 428, 429, 447, 451, 453, 474, 496, 512, 514, 542, 548, 553, 559, 588, 600, 634], "ζ = 1": [93, 107, 117, 125, 134, 142, 152, 156, 175, 178, 195, 195, 211, 214, 221, 235, 278, 310, 326, 332, 346, 362, 375, 391, 399, 403, 421, 430, 444, 464, 470, 496, 511, 516, 525, 526, 534, 542, 554, 581, 584, 619]}, "(0, 0, ζ)": {"ζ = 0": [0, 0, 0, 118, 125, 142, 153, 155, 161, 162, 166, 177, 204, 212, 267, 277, 291, 299, 321, 337, 353, 366, 374, 376, 380, 410, 429, 431, 439, 455, 456, 466, 477, 479, 534, 543, 553, 554, 561, 562, 604, 619], "ζ = 1/4*": [54, 57, 107, 115, 116, 150, 151, 161, 162, 169, 173, 193, 207, 226, 259, 268, 274, 302, 309, 348, 351, 358, 367, 377, 386, 410, 418, 442, 448, 452, 466, 467, 482, 486, 527, 531, 555, 555, 564, 567, 597, 613], "ζ = 1/2": [88, 90, 103, 105, 146, 150, 158, 158, 174, 177, 195, 196, 233, 233, 252, 253, 287, 287, 303, 306, 354, 358, 372, 374, 400, 400, 434, 435, 448, 449, 478, 479, 488, 489, 520, 521, 554, 554, 571, 571, 595, 597]}}, "density_of_states": {"bin_width_cm-1": 40, "percent_of_modes": [0, 2, 6, 12, 8, 6, 6, 5, 6, 8, 7, 8, 7, 10, 6, 3]}, "mean_frequency_cm-1": 341, "mean_frequency_by_element_cm-1": {"Zn": 177, "Pd": 210, "Sc": 268, "O": 432}, "debye_temperature_of_the_mean_frequency_K": 654, "widest_gap_cm-1": 0, "zero_point_energy_meV_per_atom": 63.4, "vibrational_free_energy_meV_per_atom": {"50 K": 63, "100 K": 62, "200 K": 53, "298 K": 37, "600 K": -48, "1000 K": -218}, "vibrational_entropy_J_per_K_mol_atoms": {"50 K": 1.0, "100 K": 4.3, "200 K": 12.1, "298 K": 19.2, "600 K": 34.4, "1000 K": 46.6}, "isochoric_heat_capacity_J_per_K_mol_atoms": {"50 K": 2.5, "100 K": 7.5, "200 K": 15.5, "298 K": 19.5, "600 K": 23.4, "1000 K": 24.3}, "isochoric_specific_heat_at_298_K_J_per_g_K": 0.487, "mean_on_site_force_constant_N_per_m": {"Zn": 145, "Pd": 379, "Sc": 231, "O": 190}, "rms_displacement_along_one_axis_at_298_K_Å": {"Zn": 0.078, "Pd": 0.062, "Sc": 0.073, "O": 0.077}, "rms_displacement_along_one_axis_at_0_K_Å": {"Zn": 0.041, "Pd": 0.032, "Sc": 0.042, "O": 0.054}, "rms_displacement_by_axis_at_298_K_Å": {"Zn": {"a": 0.077, "b": 0.079, "c": 0.075}, "Pd": {"a": 0.06, "b": 0.061, "c": 0.061}, "Sc": {"a": 0.071, "b": 0.076, "c": 0.079}, "O": {"a": 0.075, "b": 0.076, "c": 0.077}}}, "ground_state": {"method": "r²SCAN", "program": "dft", "energy_above_hull_meV_per_atom": 84, "magnetic_order": "antiferromagnetic"}, "notes_on_the_results": {"notes": ["The zone's boundary is listed only where a wave doubles the cell. The softest mode there has 35% of its kinetic energy on Pd, 25% on Sc, 25% on O and 14% on Zn.", "The spectrum has no gap wider than 6 cm⁻¹.", "The forces are those of its calculated antiferromagnetic order at 0 K.", "The remaining notes are on the crystal's structure and ground state.", "The crystal's relaxation began in space group Imma with 14 atoms in the primitive cell, and didn't keep that symmetry.", "Without a U, the gap in r²SCAN of a compound with moments on an open d shell can be several times too narrow."]}, "run_times": {"this_property": ["r²SCAN single point, 195 runs (spin-polarised): from 34 s (28 atoms, 192 k-points) to 4.5 min (56 atoms, 96 k-points) on 16 vCPUs, summing to 4.9 h.", "PBEsol+U single point, 6 runs (28 atoms, 32 k-points, spin-polarised): 27 to 44 s each on 4 vCPUs (Intel Xeon), summing to 3.6 min.", "PBEsol+U single point, 2 runs (28 atoms, spin-polarised): 16 s (108 k-points) and 28 s (144 k-points) on 16 vCPUs (AMD EPYC).", "PBEsol+U search for the lowest filling of the orbitals (28 atoms, 8 k-points, spin-polarised, light settings): 24 s on 4 vCPUs (Intel Xeon).", "PBEsol+U relaxation (28 atoms, 72 k-points, spin-polarised, 7 steps): 38 s on 16 vCPUs (AMD EPYC).", "PBEsol+U single point with band energies, 3 runs (28 atoms, 108 k-points, spin-polarised): from 31 s (bands at 35 k-points) to 66 s (bands at 150 k-points) on 16 vCPUs (AMD EPYC), summing to 2.1 min.", "PBEsol+U DFPT permittivity and Born charges with their ground state (28 atoms, 72 k-points, further k-points of its own for the field's response, spin-polarised): 2.7 min on 16 vCPUs (AMD EPYC).", "phonopy, phonon spectrum and thermal properties from given force constants (14 atoms): 9 s on 4 vCPUs (AMD EPYC).", "phonopy, phonon density of states from given force constants (14 atoms): 5 s on 4 vCPUs (AMD EPYC).", "phonopy, phonon dispersion from given force constants (14 atoms): 2 s on 4 vCPUs (AMD EPYC).", "Together these used 81 vCPU-hours."]}}